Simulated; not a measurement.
{"formula": "Sn3Te3Se", "space_group": "P2_1/m", "property": "plasma frequency and Fermi velocity", "method": {"name": "r²SCAN+rVV10", "program": "The DFT code and BoltzTraP2 26.3.1", "known_error": "In our tests on 28 metals, its plasma frequencies missed the measured ones by 13% in the median and were mostly too high, most of all in the magnets Fe and FeSn, at 1.7 and 2.6 times the measured."}, "notes": ["BoltzTraP2 interpolated the bands from 2573 irreducible k-points. The sums over the Fermi surface are at 300 K, without spin–orbit coupling. The plasma frequency is Drude's, unscreened. All electrons are taken to have one mean free path λ, which isn't calculated. Correlations that make electrons heavier are left out."], "structure": {"cell": {"a": 8.576, "b": 4.211, "c": 11.983, "beta": 90.74}, "sites": [["Sn", "2e", 0.1233, 0.25, 0.1256], ["Sn", "2e", 0.1205, 0.25, 0.6225], ["Sn", "2e", 0.6305, 0.25, 0.627], ["Te", "2e", 0.1335, 0.25, 0.876], ["Te", "2e", 0.6244, 0.25, 0.3575], ["Te", "2e", 0.632, 0.25, 0.8755], ["Se", "2e", 0.1247, 0.25, 0.3737]], "relaxed_in": "r²SCAN+rVV10", "starting_structure": "a calculated one from the Alexandria database"}, "values": {"plasma_frequency_eV": 2.79, "rms_fermi_velocity_1e5_m_per_s": 5.0, "resistivity_times_mean_free_path_1e-16_ohm_m2": 32.9, "lowest_plasma_frequency_eV": 2.55, "highest_plasma_frequency_eV": 3.0, "resistivity_times_mean_free_path_along_best_axis_1e-16_ohm_m2": 28.5, "resistivity_times_mean_free_path_along_worst_axis_1e-16_ohm_m2": 40.2}, "ground_state": {"method": "r²SCAN+rVV10", "program": "dft", "energy_above_hull_meV_per_atom": 54, "magnetic_order": "none"}, "notes_on_the_results": {"notes": ["The plasma frequency is 3.00 eV along b, 2.80 at 12° from c and 2.55 at 12° from the normal to the bc plane, with a root mean square of 2.79. On their own k-mesh, these sums have 0.37 states per eV and atom at the Fermi level.", "The resistivity times λ is 28.5 × 10⁻¹⁶ Ω m² along b, 32.1 at 14° from c and 40.2 at 14° from the normal to the bc plane, with a harmonic mean of 32.9."]}, "run_times": {"this_property": ["r²SCAN+rVV10 single point with band energies, 10 runs (14 atoms, 120 k-points): from 21 s (bands at 52 k-points) to 95 s (bands at 1,286 k-points) on 16 vCPUs (AMD EPYC), summing to 8.0 min.", "BoltzTraP2, band interpolation and Boltzmann transport, 5 runs (14 atoms, 5 bands): from 3 s (52 irreducible k-points) to 41 s (2,573 irreducible k-points) on 4 vCPUs (AMD EPYC), summing to 58 s.", "Together these used 2.2 vCPU-hours."]}}